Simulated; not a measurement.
{"formula": "Mn3Pd4Ag", "space_group": "Pmmm", "property": "magnetic ground state among collinear orders", "method": {"name": "r²SCAN", "program": "dft", "known_error": "On metals of V to Ni other than oxides and halides in our tests, it told rightly whether a magnet has a net moment or is an antiferromagnet in 82 of 96, made strong magnets' net moments 14% too large on average, and gave moments to 13 of 22 that have no magnetic order. Its competing phases and elements may have used any of our builds. Put on one zero, their energies agreed within 0.13 meV per atom in nine of ten, but about one magnetic run in fifty ended in another state."}, "notes": ["The moments are spins alone, and a site's is that within a sphere whose radius is about 0.4 of its atom's shortest bond.", "A label such as Mn1 counts that element's sites, in the structure's order.", "The polarisation is averaged over about 0.1 eV.", "Moments that are too large can reverse the polarisation's sign, as they do in iron.", "In our tests r²SCAN made most magnetic metals' net moments too large, a few by over half. A weak moment can be several times too large, and even a large one may not be real.", "r²SCAN's large moments on Mn made several metals' volumes over 5% too large in our tests."], "caution": "Some of these results are doubtful; see the notes after them.", "values": {"magnetic_order": "ferrimagnetic", "kind_of_order_is_decided_in_this_method": true, "net_moment_μB_per_formula_unit": 4.68, "magnetisation_T": 0.45, "site_moments_μB": {"Mn1": -4.11, "Mn2": 4.21, "Pd2": 0.13, "Pd3": 0.07, "Ag": 0.04}, "spin_polarisation_at_fermi_level_percent": 11, "list_of_orders": [{"order": "the ground state's order (spins opposed in all of the Mn1–Mn2 pairs at 2.89 Å, none of the Mn1–Mn1 pairs at 3.63 Å and none of the Mn2–Mn2 pairs at 4.06 Å)", "energy_meV_per_magnetic_atom": -146}, {"order": "spins opposed in all of the Mn1–Mn2 pairs at 2.89 Å, all of the Mn1–Mn1 pairs at 3.63 Å and none of the Mn2–Mn2 pairs at 4.06 Å", "energy_meV_per_magnetic_atom": -55}, {"order": "spins opposed in half of the Mn1–Mn2 pairs at 2.89 Å, none of the Mn1–Mn1 pairs at 3.63 Å and all of the Mn2–Mn2 pairs at 4.06 Å", "energy_meV_per_magnetic_atom": -40}, {"order": "parallel spins", "energy_meV_per_magnetic_atom": 0}]}, "structure": {"cell": {"a": 3.635, "b": 4.08, "c": 8.144}, "sites": [["Mn", "1a", 0, 0, 0], ["Mn", "2r", 0, 0.5, 0.2509], ["Pd", "1f", 0.5, 0.5, 0], ["Pd", "1h", 0.5, 0.5, 0.5], ["Pd", "2s", 0.5, 0, 0.2415], ["Ag", "1c", 0, 0, 0.5]], "relaxed_in": "r²SCAN", "starting_structure": "a calculated one from the Alexandria database"}, "ground_state": {"method": "r²SCAN", "program": "dft", "energy_above_hull_meV_per_atom": 12}, "notes_on_the_results": {"notes": ["By their coarse meshes of k-points, the list's energies can be several meV off.", "Spins are opposed in all of the Mn1–Mn2 pairs at 2.89 Å and in none of the Mn1–Mn1 pairs at 3.63 Å.", "This is the lowest state found from 24 collinear starts. The list's distances and energies, per Mn, are from rougher runs with fewer k-points, on one structure close to the final one. With the two compared states relaxed and with the full k-points, this state lies 128 meV per Mn below parallel spins. The list leaves out further states, from +17.5 up."]}}